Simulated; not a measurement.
{"formula": "Ba2(C3O3N3)(OCN)", "space_group": "P-1", "property": "large polarons", "method": {"name": "r²SCAN, by Fröhlich's model and Feynman's solution of it, from the band masses, the Born charges and the vibrations at Γ", "program": "dft", "known_error": "In our tests on six simple semiconductors and halides, the electrons' coupling lay within 20% of the value that follows from measurements in five (listed by Devreese, arXiv:cond-mat/0004497) and was half of it in CuCl (whose measured phonon we took from memory), and holes, edges of d or f bands and compounds of Pb, Bi or Po weren't tested."}, "notes": ["Masses are in electron masses, at the polar phonons' energy from each band edge, and α is the Fröhlich coupling. The model leaves out short-range forces, which can trap a carrier whatever its α.", "Here k is in the reciprocal vectors of the cell that is given.", "The remaining notes are on the crystal's structure and ground state.", "A real form can lie above another if it is made at high pressure or temperature. DFT can also misrank two forms, as r²SCAN puts rutile above anatase, and hcp Co above bcc.", "The gap in r²SCAN is typically 20 to 30% too narrow, by our tests."], "values": {"electron_frohlich_coupling": 5.72, "electron_polaron_binding_meV": null, "electron_polaron_mass_m_e": null, "hole_frohlich_coupling": 18.7, "hole_polaron_binding_meV": null, "hole_polaron_mass_m_e": null, "mean_longitudinal_polar_phonon_meV": 36}, "structure": {"cell": {"a": 6.937, "b": 7.123, "c": 9.141, "alpha": 83.25, "beta": 76.47, "gamma": 61.22}, "sites": [["Ba", "2i", 0.1203, 0.1906, 0.1268], ["Ba", "2i", 0.2399, 0.2156, 0.6227], ["C", "2i", 0.2063, 0.756, 0.5086], ["C", "2i", 0.2271, 0.6935, 0.1537], ["C", "2i", 0.4019, 0.4278, 0.8505], ["C", "2i", 0.4416, 0.3498, 0.2349], ["O", "2i", 0.0345, 0.8471, 0.1361], ["O", "2i", 0.1012, 0.6571, 0.5556], ["O", "2i", 0.2299, 0.3941, 0.8734], ["O", "2i", 0.4526, 0.17, 0.285], ["N", "2i", 0.2366, 0.5074, 0.2138], ["N", "2i", 0.3023, 0.8568, 0.4616], ["N", "2i", 0.3743, 0.6213, 0.7944], ["N", "2i", 0.4055, 0.7314, 0.1167]], "relaxed_in": "r²SCAN", "starting_structure": "a measured one from the Crystallography Open Database"}, "ground_state": {"method": "r²SCAN", "program": "dft", "energy_above_hull_meV_per_atom": 28, "magnetic_order": "none"}, "notes_on_the_results": {"notes": ["ε∞ is 3.05 and ε₀ is 8.38, and 1/ε∞ − 1/ε₀, as a mean over directions, is 0.210. The longitudinal polar modes that screen most lie between 19 and 188 meV. One mean stands for them only roughly.", "Electrons, at a point near k = (0.26, 0.14, 0.14): the conductivity mass is 1.7, and α uses ⟨√m⟩² = 1.6. Summed over the polar modes, α is 5.72, and with a mean phonon of 36 meV the length √(ħ/2mω) is 8.1 Å. The polaron is bound by 225 meV, and its mass is 10. The polaron's binding and mass count as no value, since so strongly coupled a carrier may well trap itself and hop, which a large polaron's model doesn't describe.", "Holes, at Γ: the conductivity mass is 14, and α uses ⟨√m⟩² = 18. Summed over the polar modes, α is 18.69, and with a mean phonon of 36 meV the length √(ħ/2mω) is 2.5 Å. The polaron is bound by 1420 meV, and its mass is 54000. With the band's anisotropy, the coupling adds to the polaron's mass, to first order, as α = 25.52 would in a round band. By direction and band, the masses run from about 3.7 to 180 or more, so one mass stands for them only roughly. The polaron's binding and mass count as no value, since so strongly coupled a carrier may well trap itself and hop, which a large polaron's model doesn't describe. Many carriers would lie further from the edge than the band was followed, so the conductivity mass and the polaron's mass are rough.", "Each band within 0.12 eV of an edge is calculated out to 0.4 Å⁻¹ from it, and interpolated smoothly between the calculated directions. The conductivity mass is from the carriers' mean squared speed in those bands, by Boltzmann's weights. Their kT is set to two fifths of the phonons' energy, so that a parabolic band's current would be carried at that energy.", "For the coupling and the range of masses, a band is taken as a parabola in each direction, which understates α and the polaron's mass where it flattens further out. Where it doesn't reach the phonons' energy, the parabola is fitted where it comes nearest to that, and is rough. In the coupling, a split-off band counts by its Boltzmann factor at 300 K, or is left out if it's over 0.04 eV away and flat in some direction. A polaron's mass is the conductivity mass times the factor that Feynman's whole solution gives for the ellipsoid that best fits its band.", "The remaining notes are on the crystal's structure and ground state.", "The crystal lies 28 meV per atom above another structure of this formula, one from the Materials Project in space group R-3c."]}, "run_times": {"this_property": ["r²SCAN DFPT Γ-point phonons, permittivity and Born charges with their ground state (28 atoms, 40 k-points, further k-points of its own for the field's response): 80 s on 16 vCPUs (AMD EPYC).", "r²SCAN single point with band energies, 5 runs (28 atoms, 40 k-points): from 8 s (bands at 15 k-points) to 44 s (bands at 393 k-points) on 16 vCPUs (AMD EPYC), summing to 96 s.", "Together these used 47 vCPU-minutes."]}}